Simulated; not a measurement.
{"formula": "K2SO4", "space_group": "Pnma", "property": "the electronic and static permittivities, Born charges and optical vibrations at Γ", "method": {"name": "the dielectric response, starting from the crystal as relaxed in revPBE+D3", "program": "our DFT code", "run_in": "revPBE+D3", "as_run": ["Our DFT code calculated the response to a field and the vibrations at Γ by perturbation theory in revPBE+D3, for the relaxed crystal."], "by_quantity": ["birefringence: revPBE+D3, of the electrons alone, at long wavelengths; in size", "refractive index: revPBE+D3, of the electrons alone, at long wavelengths"], "in_general": "Perturbation theory gives the electronic permittivity and, except in most magnets, the Born charges. Where it can't take the ground state's functional, another stands in. Harmonic vibrations give the ions' part. Against measurements, r²SCAN's electronic permittivity was typically 5% off (HSE06's 2%), at worst 31% high or 66% low, and the top frequency 3%. Across 120 crystals, r²SCAN's static permittivity was typically 4% off below 20, and 21% above. Our DFT code gives the electrons' response and force constants. A repeat uses VASP. Our own scripts take slopes where runs give only forces or Berry phases, impose symmetry and sum rules, find the modes, and apply Gonze and Lee's formulas."}, "notes": ["Our DFT code calculated the response to a field and the vibrations at Γ by perturbation theory in revPBE+D3, for the relaxed crystal."], "values": {"electronic_permittivity": 2.3, "static_permittivity": 6.6, "refractive_index": 1.518, "birefringence": 0.006, "lowest_optical_vibration_at_Γ_in_cm⁻¹": 43, "highest_vibration_at_Γ_without_the_longitudinal_shift_in_cm⁻¹": 1118, "highest_vibration_at_Γ_with_the_longitudinal_shift_in_cm⁻¹": 1142}, "structure": {"cell": {"a": 7.549, "b": 5.812, "c": 10.173}, "sites": [["K", "4c", 0.0109, 0.25, 0.2013], ["K", "4c", 0.3278, 0.25, 0.911], ["S", "4c", 0.2672, 0.25, 0.5802], ["O", "4c", 0.2008, 0.25, 0.4406], ["O", "4c", 0.465, 0.25, 0.5831], ["O", "8d", 0.198, 0.039, 0.6485]], "relaxed_in": "revPBE+D3", "starting_structure": "a measured one from the Crystallography Open Database"}, "notes_on_the_results": {"notes": ["Electronic permittivity ε∞, with the ions held: 2.31 along a, 2.30 along b and 2.30 along c, with a mean of 2.30. Well below the gap and above the vibrations, the mean gives a refractive index of 1.518, and the birefringence is 0.006.", "Born charges in e, as means over directions: K1 +1.25, K2 +1.21, S +3.12, O1 −1.41 (principal values −2.17, −1.04 and −1.02), O2 −1.36 (principal values −2.18, −0.96 and −0.94), O3 −1.41 (principal values −2.19, −1.03 and −1.00).", "Static permittivity, with the ions free and the cell held: 5.70 along a, 7.43 along b and 6.67 along c, with a mean of 6.60. Of the 4.30 that the ions add to the mean, 0.76 comes from the vibration at 139 cm⁻¹ (kinetic energy 56% K and 37% O), 0.53 from that at 134 cm⁻¹ (60% K, 29% O and 11% S) and 0.51 from that at 76 cm⁻¹ (89% O). The polar vibrations' mean frequency, weighted by what each adds and taken over inverse squares, is 124 cm⁻¹.", "Optical vibrations at Γ, without the longitudinal shift, run from 43 to 1118 cm⁻¹, and number 81. The lowest one's kinetic energy is 69% O, 21% K and 10% S, and the highest one's 54% O and 46% S. With the field that a long polar wave brings, the highest frequency in any direction is 1142 cm⁻¹."]}, "run_times": {"this_calculation": ["Our DFT code, revPBE+D3 DFPT Γ-point phonons, permittivity and Born charges with their ground state (28 atoms, 24 k-points): 5.3 min on 16 vCPUs (Intel Xeon)."]}}